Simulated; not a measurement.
{"formula": "SrTa2O6", "space_group": "Pnma", "property": "core-level binding energy in X-ray photoemission", "of": {"line": "Sr 3d5/2"}, "method": {"name": "HSE06 without the valence electrons' spin–orbit coupling, with a core electron taken out of one atom in a supercell of 72 atoms, and the valence electrons relaxed (ΔSCF)", "program": "dft", "known_error": "In our tests without moments, this calculation in HSE06 put 15 measured lines of elements past Ti too low by 0.4 to 2.8 eV, so only differences between one element's crystals should be set against measurements."}, "notes": ["The hole leaves the supercell charged. The DFT code adds 0.46 eV for its periodic images, with the electrons' permittivity of 4.1 to 4.9 that it gives in r²SCAN.", "Counted from the valence band's top, an energy tells as much of that top as of the atom's charge, and a spectrum that is counted from the Fermi level would lie higher.", "The energies are the calculation's own, with no measured line to set their scale. In the supercell, the DFT code's search for a lower state of the electrons was off. Satellites, vibrations and surfaces are left out.", "The remaining notes are on the crystal's structure and ground state.", "In a wide-gap oxide of Ti, V, Nb, Ta, Mo or W, the gap in r²SCAN is typically 0 to 15% below the measured edge of absorption, by our tests."], "structure": {"cell": {"a": 11.044, "b": 7.639, "c": 5.625}, "sites": [["Sr", "4c", 0.0395, 0.25, 0.0378], ["Ta", "8d", 0.1425, 0.5043, 0.5355], ["O", "4c", 0.1459, 0.25, 0.4699], ["O", "4c", 0.3702, 0.25, 0.1384], ["O", "8d", 0.0242, 0.5336, 0.2819], ["O", "8d", 0.2135, 0.0488, 0.859]], "relaxed_in": "r²SCAN", "starting_structure": "a measured one from the Crystallography Open Database"}, "values": {"binding_energy_from_the_valence_band_top_eV": 128.96, "counted_from": "the valence band's top"}, "ground_state": {"method": "r²SCAN", "program": "dft", "energy_above_hull_meV_per_atom": 0, "magnetic_order": "none"}, "notes_on_the_results": {"notes": ["The same calculation in plain r²SCAN gives 131.06 eV. Part of that difference is the core's own, and alike in all of the element's crystals."]}, "run_times": {"this_property": ["HSE06 single point (36 atoms, 16 k-points): 1.8 min on 16 vCPUs (AMD EPYC).", "r²SCAN DFPT permittivity and Born charges with their ground state (36 atoms, 24 k-points, 96-point k-mesh for the field's response in a reduced basis): 3.8 min on 16 vCPUs (AMD EPYC).", "pydefect, image-charge correction: 2 s on 4 vCPUs (AMD EPYC).", "HSE06 ΔSCF core-level binding energy from a ground state and a spin-polarised core-hole run (72 atoms, 8 k-points): 15 min on 32 vCPUs (Intel Xeon).", "r²SCAN single point (36 atoms, 16 k-points): 9 s on 4 vCPUs (AMD EPYC).", "r²SCAN ΔSCF core-level binding energy from a ground state and a spin-polarised core-hole run (72 atoms, 8 k-points): 45 s on 16 vCPUs (AMD EPYC).", "Together these used 9.6 vCPU-hours."]}}